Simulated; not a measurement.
{"formula": "Ba2ZnB6O12", "space_group": "P-1", "property": "relaxed structure and formation energy", "method": {"name": "r²SCAN", "program": "dft", "known_error": "On oxides and halides in our tests, it missed measured formation enthalpies by 0.07 eV per atom and volumes by 1% on average. Its competing phases and elements may have used any of our builds. Put on one zero, their energies agreed within 0.13 meV per atom in nine of ten, but about one magnetic run in fifty ended in another state."}, "notes": ["A learned potential took the relaxation's first steps, and DFT finished it. No distortion of lower symmetry was looked for, except any that an order of spins or orbitals brings, so the crystal may be unstable against one.", "The hull is built from a list of measured and predicted phases of these elements, in the same method. Most of those were relaxed by a learned potential and then loosely by DFT, which in a few left the potential's cell as it was.", "A label such as Ba1 counts that element's sites, in the structure's order.", "The formation energy is relative to bcc Ba, hcp Zn, α-rhombohedral B and O₂ molecules.", "Our list of phases has no other structure of this formula, so none was compared.", "The gap in r²SCAN is typically 20 to 30% too narrow, by our tests."], "structure": {"cell": {"a": 7.163, "b": 7.203, "c": 11.794, "alpha": 96.45, "beta": 94.33, "gamma": 119.74}, "sites": [["Ba", "2i", 0.1544, 0.3182, 0.4467], ["Ba", "2i", 0.2364, 0.4192, 0.7915], ["Zn", "2i", 0.3927, 0.8626, 0.086], ["B", "2i", 0.1226, 0.0488, 0.132], ["B", "2i", 0.1338, 0.8232, 0.8811], ["B", "2i", 0.2498, 0.4292, 0.1238], ["B", "2i", 0.2501, 0.9204, 0.3753], ["B", "2i", 0.3615, 0.8275, 0.6299], ["B", "2i", 0.4957, 0.2167, 0.6308], ["O", "2i", 0.0387, 0.3879, 0.1279], ["O", "2i", 0.0537, 0.8904, 0.3813], ["O", "2i", 0.0888, 0.9861, 0.8679], ["O", "2i", 0.1477, 0.8778, 0.1267], ["O", "2i", 0.1948, 0.6301, 0.6276], ["O", "2i", 0.2894, 0.2601, 0.1345], ["O", "2i", 0.2943, 0.7512, 0.3713], ["O", "2i", 0.3303, 0.0062, 0.6373], ["O", "2i", 0.3374, 0.86, 0.9054], ["O", "2i", 0.4127, 0.6174, 0.1072], ["O", "2i", 0.4266, 0.1296, 0.3756], ["O", "2i", 0.4612, 0.3799, 0.6265]], "relaxed_in": "r²SCAN", "before_relaxation": {"source": "a measured one from the Crystallography Open Database", "space_group": "P-1", "cell": {"a": 7.155, "b": 7.193, "c": 11.789, "alpha": 96.48, "beta": 94.55, "gamma": 119.72}, "sites": [["Ba", "2i", 0.1541, 0.3182, 0.4464], ["Ba", "2i", 0.2383, 0.421, 0.7926], ["Zn", "2i", 0.3913, 0.8606, 0.0855], ["B", "2i", 0.1202, 0.0456, 0.1321], ["B", "2i", 0.1342, 0.8237, 0.8796], ["B", "2i", 0.2491, 0.4271, 0.1208], ["B", "2i", 0.2495, 0.9207, 0.3758], ["B", "2i", 0.3601, 0.8283, 0.6309], ["B", "2i", 0.4981, 0.219, 0.6312], ["O", "2i", 0.0373, 0.3869, 0.1296], ["O", "2i", 0.0529, 0.8907, 0.3812], ["O", "2i", 0.0892, 0.9874, 0.8649], ["O", "2i", 0.1452, 0.8746, 0.1259], ["O", "2i", 0.1951, 0.6311, 0.6279], ["O", "2i", 0.288, 0.2584, 0.1351], ["O", "2i", 0.2922, 0.7505, 0.3718], ["O", "2i", 0.3329, 0.0081, 0.6389], ["O", "2i", 0.3372, 0.8606, 0.9036], ["O", "2i", 0.4097, 0.6148, 0.1048], ["O", "2i", 0.4255, 0.1283, 0.3759], ["O", "2i", 0.4639, 0.3825, 0.6268]]}}, "values": {"formation_energy_eV_per_atom": -2.718, "energy_above_hull_meV_per_atom": 11, "cohesive_energy_eV_per_atom": 6.37, "band_gap_eV": 4.84, "gap_is_direct": false, "least_direct_gap_eV": 5.08, "density_g_per_cm3": 3.82, "volume_Å3_per_atom": 12.36, "magnetic_order": "none", "dimensions_of_bonding": 3, "is_polar": false, "nearest_neighbours_Å": {"B–O": 1.32, "Zn–O": 1.88, "Ba–O": 2.67}, "neighbours": {"Ba1 and Ba2": "9 O at 2.67 to 3.07 Å [more O from 3.66 Å]", "Zn": "4 O at 1.88 to 2.13 Å [ZnO₄, with angles of 87 to 119°]", "B1, B2, B3, B4, B5 and B6": "3 O at 1.32 to 1.41 Å", "O1, O3, O6, O7, O8 and O11": "2 B at 1.38 to 1.41 Å (121 to 123° apart) and 1 Ba at 2.99 to 3.07 Å", "O2, O5 and O12": "1 B at 1.32 Å and 3 Ba at 2.67 to 2.81 Å", "O4 and O10": "1 B at 1.33 Å, 1 Zn at 1.88 to 1.90 Å (B–O–Zn 125 to 127°) and 1 Ba at 2.84 to 2.85 Å", "O9": "1 B at 1.35 Å, 2 Zn at 1.96 and 2.13 Å and 1 Ba at 3.00 Å"}, "shortest_distances_of_other_pairs_Å": {"Zn–Zn": 2.96, "Ba–B": 3.3, "Ba–Ba": 3.99}, "lowest_mixture_of_other_formulas": [{"formula": "Ba2Zn2B6O13", "space_group": "P-1", "share_of_atoms": 0.548, "formation_energy_eV_per_atom": -2.634}, {"formula": "BaB4O7", "space_group": "Pnma", "share_of_atoms": 0.286, "formation_energy_eV_per_atom": -2.807, "structure_is_from": "the Materials Project"}, {"formula": "BaB2O4", "space_group": "P2_1/c", "share_of_atoms": 0.167, "formation_energy_eV_per_atom": -2.903, "structure_is_from": "our own calculations"}], "energy_above_that_mixture_meV_per_atom": 11}, "measured": ["Measured at an unlisted temperature: a = 7.155 Å, b = 7.193 Å, c = 11.789 Å, α = 96.48°, β = 94.55° and γ = 119.72° (Zeitschrift für Naturforschung B 51, 309, 1996; COD 7209491). The relaxed volume is 0.3% larger. In the measured cell, the relaxed fractional coordinates put every atom within 0.04 Å of its measured place.", "Measured: volume 12.31 Å³/atom (diffraction)."], "notes_on_the_results": {"notes": ["Through its 9 O, Ba1 shares a face with 1 Ba, edges with 3 Ba and 3 B, and corners with 3 Ba and 6 B. Through its 9 O, Ba2 shares a face with 1 Ba, edges with 3 B, and corners with 3 Ba, 4 Zn and 6 B. Through its 4 O, Zn shares an edge with 1 Zn, and corners with 4 Ba and 4 B. Through their 3 O, B1 and B3 each share an edge with 1 Ba, and corners with 1 Ba, 1 Zn and 2 B (B–O–B 121 to 122°). Through its 3 O, B2 shares an edge with 1 Ba, and corners with 1 Ba, 2 Zn and 2 B (B–O–B 121°). Through their 3 O, B4 to B6 each share an edge with 1 Ba, and corners with 3 Ba and 2 B (B–O–B 123°).", "The BaB₂O₄ in the mixture lies 8 meV per atom below a measured form, which is in space group R3c (COD 2015570).", "The relaxed crystal is itself among the listed phases, one from the Materials Project, and the Materials Project or the COD lists a sample in its space group.", "No moments survive from a start with parallel spins.", "The band gap is indirect, from a point near k = (0.32, −0.66, 0.26) to Γ. The least direct gap lies at Γ. Here k is in the reciprocal axes of the conventional cell."]}, "run_times": {"relaxation_and_ground_state": ["The learned potential PET-MAD, first guess at the structure, which DFT may not use (42 atoms): 16 s on 4 vCPUs (Intel Xeon).", "r²SCAN single point, 2 runs (42 atoms): 15 s (24 k-points, spin-polarised) and 16 s (90 k-points) on 16 vCPUs (AMD EPYC).", "r²SCAN relaxation (42 atoms, 24 k-points, 5 steps): 18 s on 16 vCPUs (AMD EPYC).", "r²SCAN single point with band energies, 2 runs (42 atoms, 24 k-points): 18 s (bands at 37 k-points) and 49 s (bands at 87 k-points) on 16 vCPUs (AMD EPYC).", "Together these used 32 vCPU-minutes."]}}